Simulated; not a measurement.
{"formula": "Ba6RhPt2Ag", "space_group": "R3", "property": "orbital make-up of the electronic states", "method": {"name": "r²SCAN, with Löwdin's projections of the states", "program": "our DFT code", "known_error": "In our tests on 61 crystals, our DFT code and VASP agreed within 0.05 eV on a centre and 1 point on a share nine times in ten, but another choice of orbitals often changes a share by 10 to 60% of itself, and typically moves a centre by 0.1 eV, or by 0.3 for an early metal's d and 0.7 for a metal's p."}, "notes": ["Our DFT code projects the states on free atoms' orbitals, made orthogonal by Löwdin's method, and our own script averages over energy, so counts and shares are approximate.", "A shell's centre is the mean energy of the middle 80% of its filled states, over all its element's atoms, and its marks are the means around their 10% and 90% points. Its count includes its share of the bonds, so a formally empty shell has one too.", "Energies are from the Fermi level, and states are counted down to −12 eV, or −17 for Ba 5p. A shell may have gaps between its marks, so its centre is a mean and needn't be a level. Weight in a distant band can pull a mark far out, and the centre too.", "Densities of states are of both spins, and are converged to about 5%, except beside narrow peaks and in dips. Those at the Fermi level are averaged over about 0.1 eV, so beside a steep edge they take in its tail.", "The rest of the states lies in shells that aren't named, such as most elements' outer s, or in no orbital, as between the atoms. Most metals' empty p shells aren't projected on, so their neighbours' counts and shares take in part of that weight.", "The empty d shell of Ba is projected on for the shares, and not for the counts.", "The d shell of Ba is wide enough to take in part of the neighbours' states, so its weight at the Fermi level can be too high.", "These states are calculated without spin–orbit coupling, which would split Ba 5p and Pt 5d."], "structure": {"cell": {"a": 7.887, "c": 22.274}, "sites": [["Ba", "9b", -0.0005, 0.3313, 0], ["Ba", "9b", 0.0452, 0.6944, 0.826], ["Rh", "3a", 0, 0, 0.0736], ["Pt", "3a", 0, 0, 0.2541], ["Pt", "3a", 0, 0, 0.7455], ["Ag", "3a", 0, 0, 0.5695]], "relaxed_in": "r²SCAN", "starting_structure": "a calculated one from the Alexandria database"}, "values": {"filled_shells": {"Ba 5p": {"electrons_per_atom": 6.0, "centre_eV": -13.96, "lower_mark_eV": -14.2, "upper_mark_eV": -13.8}, "Rh 4d": {"electrons_per_atom": 9.1, "centre_eV": -1.59, "lower_mark_eV": -1.8, "upper_mark_eV": -1.4}, "Pt 5d": {"electrons_per_atom": 9.5, "centre_eV": -2.72, "lower_mark_eV": -2.9, "upper_mark_eV": -2.4}, "Ag 4d": {"electrons_per_atom": 9.9, "centre_eV": -4.94, "lower_mark_eV": -5.0, "upper_mark_eV": -4.9}}, "states_at_the_fermi_level_per_eV_per_atom": 0.6, "mean_states_per_eV_per_atom_in_ranges_from_the_fermi_level": {"−1.5 to 0 eV": 0.59, "−0.3 to 0 eV": 0.67, "0 to 0.3 eV": 0.61, "0 to 1.5 eV": 0.91}, "shares_at_the_fermi_level_percent": {"Ba 5d": 59, "Rh 4d": 3, "Pt 5d": 2, "the rest": 36}, "states_at_the_fermi_level_per_eV_per_atom_of_its_element": {"Ba 5d": 0.59, "Rh 4d": 0.15, "Pt 5d": 0.063, "Ag 4d": 0.016}}, "ground_state": {"method": "r²SCAN", "program": "our DFT code", "energy_above_hull_meV_per_atom": 64, "magnetic_order": "none"}, "notes_on_the_results": {"notes": ["Within 1.5 eV of the Fermi level the density of states, per eV and atom and averaged over about 0.1 eV, is highest (2.50) at the lower end of that range. Unaveraged, it is under 0.002, as in a gap or a very light band, from about −1.02 to −0.72 eV."]}, "run_times": {"this_property": ["Our DFT code, r²SCAN single point with density of states, 2 runs (10 atoms, 6×6×6 k-mesh, 10×10×10 k-mesh for the density of states): 77 to 94 s each on 16 vCPUs (AMD EPYC).", "Of these, the runs added for the analysis of the shells (methods run: r²SCAN) used 21 vCPU-minutes.", "Of these, the runs added for the analysis of the Fermi level (methods run: r²SCAN) used 25 vCPU-minutes.", "A calculation may also rest on runs that weren't added for it."]}}